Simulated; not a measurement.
{"material": "amorphous SiO₂/largely crystalline HfO₂ with an oxide layer of 50% Be and 50% Ho, at 10.9×10¹⁴ cations/cm²", "family": "thinner and thicker dipole layers between amorphous silica and largely crystalline hafnia", "design": {"dopant": "Ho", "codopant": "Be", "share": 50, "cations": 12}, "added_cations_1e14_per_cm2": {"Be": 5.44, "Ho": 5.44}, "method": "Learned potentials made this structure. NEP89 quenched the two films, and PET-MAD relaxed them, and then, with every mass set to 25 u, melted the middle of the stack at 5000 K, held it at 3200 K for 4.5 ps, cooled it to 1400 K in 9 ps and then to 100 K, and relaxed it. r²SCAN in our DFT code at 500 eV (PAW, Γ point, dipole correction) then relaxed it for up to 12 steps, towards 0.12 eV/Å. Atoms tagged 0 stayed where the potentials put them, and those tagged 2 moved as one body. The undoped stacks' and crystalline oxides' values were calculated beforehand in our DFT code, with the same PAW files. A threshold shift is the vacuum step of a blank, which is the same stack with a layer of HfO₂, less this stack's. The learned potential is poor for open 4f shells, so it melted Y in place of Ho, and only the DFT relaxation tells the two apart. There Ho is trivalent, with its 4f electrons held in the core, so their levels are left out of the gap. The blank's layer has as many cations as this one. What HSE06 adds to the blank is taken from a blank with eight. No cell was tested for whether bonds still join the silica to the hafnia.", "check_against_measurements": "At this dose the method failed its check. With La, Al and Y, mean shifts from the blank were 0.37 V off, where predicting no shift gives 0.29, though the three came out in the measured order. From the stack with no layer, which wasn't the check's zero, they were 0.20 V off. The measured values were interpolated or scaled from other doses, and the other elements and quantities are unchecked at this one. No measured shift was compared for Be. No measured shift was compared for Ho.", "limits": "There is no silicon channel, gate metal or fixed charge, and the layer was put at the interface by hand. The potentials have no explicit long-range electrostatics. PET-MAD's energies favour large dipoles more than r²SCAN's do, so it probably exaggerates differences between layers. The slab's free faces can set its gap. The melt's height is fixed by an assumed volume for each oxide, which the added thickness mostly repeats.", "note": "This is one small glass. Its step scatters from glass to glass by 0.6 to 1.2 V, depending on the layer, so only the mean of many is a prediction. A state's shares are as our DFT code divides it among the atoms, and another division would give other shares.", "caution": "Some of these results are doubtful; see the notes after them.", "zero_of_the_shifts": "The blank only adds HfO₂ to HfO₂, which should shift nothing, yet its vacuum step lies 0.41 ± 0.05 V from that of the stack with no layer, for an unknown cause. So the zero of these shifts is unsure by about that much, and those from the blank were mostly more negative than the measured ones. This layer's mean shift is negative from the blank and positive from the stack with no layer, so the calculation doesn't show which way it moves a threshold.", "threshold_shift_of_all_cells_V": {"mean": -0.375, "standard_error": 0.075, "cells": 128, "mean_from_the_stack_with_no_layer": 0.035}, "r2SCAN": {"vacuum_step_hafnia_less_silica_eV": -2.462, "slab_gap_eV": 3.976, "highest_filled_state_shares": {"Si": 0.0, "O": 0.94, "Hf": 0.03, "Be": 0.0, "Ho": 0.02}, "lowest_empty_state_shares": {"Si": 0.0, "O": 0.4, "Hf": 0.6, "Be": 0.0, "Ho": 0.0}, "threshold_shift_V": -0.12, "largest_force_left_eV_per_angstrom": 0.118, "dopants": {"Be": {"effective_coordination_number": 3.09, "oxygen_bond_angstrom": 1.552, "share_of_its_oxygens_on_Si": 0.29, "share_of_its_oxygens_on_Hf": 0.43}, "Ho": {"effective_coordination_number": 5.75, "oxygen_bond_angstrom": 2.277, "share_of_its_oxygens_on_Si": 0.44, "share_of_its_oxygens_on_Hf": 0.48}}, "Si_O_Si_bridges": 42, "oxygens_on_one_Si": 12, "O_O_bonds": 0}, "structure_from_the_learned_potentials": {"cell_angstrom": [10.5, 10.5, 29.0], "elements": "Si O O O O O Si O O O O O Si Si O Si O O O Si O O O Si O Si Si Si O O Si Si O Si Si Si O O O Si Si O Si O O Si O O O O O Si O Si O O O O Si O Si O Si O O O O O O O O O O O O O O O Hf Hf O O O O O Hf Hf Hf Hf O O O O O O O Hf O Hf Hf O Hf O Hf Hf O O O O O Hf O O O O O O Hf O O O Hf O O Hf Hf O Hf O O Hf O Hf Hf O Hf O O O O O O Hf Hf Be O O Be O Ho Be Ho O O O Ho Ho O Be O O O O O O Be Ho Ho O O Be", "tags": "110111110011111110000100100001110110001000001000001010101010001011100111111222121221212111212211212222212221112112122112121111122212212211122211111111111111111111111111111", "positions_angstrom": [[9.776, 1.764, 11.707], [7.455, 8.779, 13.046], [5.498, 1.942, 7.636], [5.144, 8.641, 11.668], [10.13, 1.847, 10.116], [3.704, 8.075, 9.543], [2.61, 6.934, 9.25], [8.346, 0.255, 15.58], [8.62, 5.064, 6.536], [3.021, 6.167, 7.842], [10.098, 3.209, 12.409], [1.564, 2.442, 14.039], [5.166, 8.017, 10.243], [5.306, 4.168, 12.317], [4.356, 5.487, 12.668], [8.38, 7.452, 12.902], [6.696, 4.526, 11.538], [2.45, 4.68, 5.633], [6.457, 4.384, 7.865], [3.416, 8.642, 6.097], [3.221, 0.674, 7.276], [8.031, 5.698, 9.224], [1.993, 8.897, 6.893], [6.089, 3.212, 6.814], [5.704, 6.467, 10.245], [8.752, 9.887, 7.158], [2.376, 6.126, 6.327], [6.188, 8.374, 7.648], [5.011, 3.895, 5.81], [3.991, 1.371, 9.713], [2.775, 5.738, 12.182], [4.153, 1.705, 11.298], [9.232, 0.253, 5.859], [7.134, 5.792, 10.589], [7.389, 6.724, 15.671], [0.744, 7.982, 7.42], [3.233, 3.182, 7.629], [9.786, 8.64, 7.331], [1.13, 7.568, 8.955], [7.53, 5.58, 7.652], [8.826, 3.444, 6.437], [0.48, 1.343, 7.476], [0.002, 1.269, 5.916], [3.533, 9.895, 5.067], [2.601, 6.06, 10.608], [3.462, 3.5, 6.029], [7.404, 2.807, 5.966], [4.726, 8.61, 7.03], [8.807, 0.345, 8.477], [3.287, 2.171, 5.122], [2.287, 6.793, 13.309], [3.953, 1.818, 8.178], [0.519, 4.678, 14.57], [2.821, 0.724, 5.67], [5.619, 0.897, 14.996], [9.991, 2.781, 5.51], [4.381, 3.316, 11.31], [9.069, 2.975, 7.979], [0.834, 3.741, 13.31], [6.768, 6.92, 7.23], [9.789, 1.638, 8.536], [0.836, 6.633, 6.489], [1.804, 1.02, 13.204], [7.237, 9.408, 6.984], [5.249, 1.068, 12.281], [2.109, 10.388, 14.251], [8.092, 6.657, 11.566], [3.229, 7.18, 5.416], [1.272, 0.677, 5.155], [8.305, 6.55, 14.286], [5.567, 3.336, 13.72], [6.195, 8.731, 9.209], [0.197, 3.628, 18.305], [0.506, 5.547, 19.784], [4.074, 9.345, 16.441], [10.096, 5.383, 23.884], [2.039, 5.389, 23.923], [7.607, 3.641, 22.115], [4.111, 8.903, 18.408], [0.891, 0.133, 23.504], [0.478, 5.985, 16.98], [10.134, 3.632, 21.927], [2.04, 8.882, 23.923], [8.349, 5.413, 20.223], [4.841, 5.395, 23.865], [1.412, 10.491, 19.968], [3.472, 8.887, 22.389], [1.472, 3.689, 19.994], [3.978, 1.88, 18.449], [5.853, 5.275, 19.684], [4.842, 1.894, 23.867], [3.072, 5.4, 20.318], [10.133, 7.135, 21.927], [4.882, 7.139, 21.907], [5.758, 2.139, 19.79], [8.316, 1.864, 20.315], [8.724, 5.39, 22.411], [7.478, 8.218, 16.22], [8.724, 1.89, 22.411], [0.892, 7.135, 23.506], [7.609, 7.142, 22.116], [6.132, 0.143, 23.499], [4.841, 8.892, 23.863], [4.118, 5.362, 18.493], [0.893, 3.634, 23.506], [2.353, 0.135, 22.105], [4.881, 3.638, 21.911], [3.152, 8.837, 20.326], [0.503, 1.83, 19.962], [3.245, 5.531, 16.555], [6.134, 3.642, 23.498], [2.757, 3.743, 18.482], [7.327, 8.945, 20.349], [7.281, 5.392, 23.928], [3.006, 1.891, 20.252], [2.356, 3.638, 22.109], [10.096, 8.891, 23.883], [8.897, 9.25, 17.23], [10.265, 1.981, 16.447], [2.043, 1.884, 23.923], [5.217, 0.029, 18.71], [6.134, 7.142, 23.496], [8.676, 7.416, 18.486], [7.982, 5.542, 16.644], [7.081, 7.066, 19.749], [9.476, 5.382, 18.23], [2.874, 1.812, 16.733], [3.473, 1.887, 22.391], [7.284, 1.894, 23.933], [7.606, 0.144, 22.117], [7.007, 3.664, 19.904], [7.281, 8.894, 23.929], [3.472, 5.39, 22.391], [6.833, 0.371, 19.909], [2.353, 7.138, 22.104], [8.724, 8.893, 22.41], [0.519, 8.749, 20.062], [0.008, 10.447, 18.179], [2.633, 10.436, 18.416], [4.88, 0.14, 21.91], [10.101, 1.884, 23.88], [10.132, 0.131, 21.924], [1.623, 7.166, 20.121], [9.59, 1.836, 18.491], [8.959, 1.748, 15.778], [2.053, 7.781, 15.882], [5.897, 6.169, 15.341], [7.043, 1.104, 15.456], [0.349, 0.7, 12.487], [6.269, 4.018, 15.925], [5.874, 8.992, 12.905], [1.737, 10.157, 16.362], [8.192, 3.552, 18.312], [10.217, 8.998, 15.766], [7.97, 0.359, 18.233], [0.414, 6.957, 14.734], [1.549, 3.537, 16.433], [5.09, 8.925, 14.197], [5.501, 1.717, 13.631], [8.443, 1.099, 12.25], [7.677, 2.511, 15.543], [9.889, 8.029, 13.01], [1.92, 4.38, 12.324], [2.716, 1.321, 11.933], [2.671, 7.162, 18.374], [2.03, 6.616, 16.97], [3.926, 7.242, 14.847], [9.192, 10.063, 13.642], [5.431, 7.384, 18.533], [5.124, 3.626, 17.708], [4.913, 9.977, 15.251]]}, "structure_after_r2SCAN": {"cell_angstrom": [10.5, 10.5, 29.0], "elements": "Si O O O O O Si O O O O O Si Si O Si O O O Si O O O Si O Si Si Si O O Si Si O Si Si Si O O O Si Si O Si O O Si O O O O O Si O Si O O O O Si O Si O Si O O O O O O O O O O O O O O O Hf Hf O O O O O Hf Hf Hf Hf O O O O O O O Hf O Hf Hf O Hf O Hf Hf O O O O O Hf O O O O O O Hf O O O Hf O O Hf Hf O Hf O O Hf O Hf Hf O Hf O O O O O O Hf Hf Be O O Be O Ho Be Ho O O O Ho Ho O Be O O O O O O Be Ho Ho O O Be", "tags": "110111110011111110000100100001110110001000001000001010101010001011100111111222121221212111212211212222212221112112122112121111122212212211122211111111111111111111111111111", "positions_angstrom": [[9.746, 1.881, 11.665], [7.465, 8.953, 12.894], [5.498, 1.942, 7.636], [5.108, 8.59, 11.655], [10.153, 1.884, 10.096], [3.687, 8.12, 9.508], [2.609, 6.969, 9.213], [8.374, 0.468, 15.42], [8.62, 5.064, 6.536], [3.021, 6.167, 7.842], [10.06, 3.349, 12.316], [1.503, 2.6, 13.985], [5.144, 8.019, 10.206], [5.302, 4.264, 12.247], [4.35, 5.571, 12.612], [8.374, 7.616, 12.763], [6.729, 4.608, 11.54], [2.45, 4.68, 5.633], [6.457, 4.384, 7.865], [3.416, 8.642, 6.097], [3.221, 0.674, 7.276], [8.052, 5.698, 9.208], [1.993, 8.897, 6.893], [6.089, 3.212, 6.814], [5.679, 6.466, 10.168], [8.752, 9.887, 7.158], [2.376, 6.126, 6.327], [6.188, 8.374, 7.648], [5.011, 3.895, 5.81], [4.001, 1.363, 9.706], [2.777, 5.814, 12.116], [4.137, 1.799, 11.256], [9.232, 0.253, 5.859], [7.127, 5.843, 10.538], [7.356, 6.955, 15.524], [0.744, 7.982, 7.42], [3.233, 3.182, 7.629], [9.786, 8.64, 7.331], [1.12, 7.582, 8.954], [7.53, 5.58, 7.652], [8.826, 3.444, 6.437], [0.48, 1.343, 7.476], [0.002, 1.269, 5.916], [3.533, 9.895, 5.067], [2.626, 6.079, 10.546], [3.462, 3.5, 6.029], [7.404, 2.807, 5.966], [4.726, 8.61, 7.03], [8.807, 0.345, 8.477], [3.287, 2.171, 5.122], [2.272, 6.909, 13.192], [3.953, 1.818, 8.178], [0.463, 4.866, 14.438], [2.821, 0.724, 5.67], [5.624, 1.056, 14.961], [9.991, 2.781, 5.51], [4.432, 3.399, 11.205], [9.069, 2.975, 7.979], [0.788, 3.885, 13.218], [6.768, 6.92, 7.23], [9.789, 1.638, 8.536], [0.836, 6.633, 6.489], [1.793, 1.196, 13.136], [7.237, 9.408, 6.984], [5.181, 1.136, 12.278], [2.197, 10.561, 14.136], [8.051, 6.785, 11.467], [3.229, 7.18, 5.416], [1.272, 0.677, 5.155], [8.291, 6.745, 14.165], [5.528, 3.444, 13.657], [6.195, 8.747, 9.209], [0.201, 3.863, 18.112], [0.524, 5.78, 19.591], [4.025, 9.528, 16.279], [10.134, 5.621, 23.657], [2.077, 5.626, 23.696], [7.645, 3.878, 21.888], [4.13, 9.122, 18.224], [0.929, 0.371, 23.276], [0.484, 6.218, 16.791], [10.171, 3.87, 21.699], [2.078, 9.12, 23.696], [8.362, 5.647, 20.007], [4.878, 5.632, 23.638], [1.417, 10.725, 19.755], [3.509, 9.125, 22.161], [1.486, 3.923, 19.78], [3.974, 2.097, 18.211], [5.874, 5.478, 19.405], [4.88, 2.132, 23.639], [3.104, 5.637, 20.092], [10.171, 7.372, 21.7], [4.92, 7.377, 21.679], [5.777, 2.385, 19.542], [8.334, 2.098, 20.105], [8.762, 5.628, 22.184], [7.469, 8.452, 16.061], [8.761, 2.128, 22.183], [0.929, 7.373, 23.278], [7.647, 7.38, 21.888], [6.17, 0.38, 23.271], [4.878, 9.13, 23.635], [4.119, 5.569, 18.242], [0.93, 3.872, 23.278], [2.391, 0.372, 21.878], [4.918, 3.876, 21.683], [3.175, 9.06, 20.12], [0.52, 2.066, 19.751], [3.226, 5.771, 16.339], [6.171, 3.879, 23.271], [2.75, 3.97, 18.255], [7.272, 9.171, 20.12], [7.318, 5.63, 23.701], [3.03, 2.132, 20.037], [2.393, 3.876, 21.881], [10.134, 9.128, 23.655], [8.913, 9.475, 17.042], [10.257, 2.224, 16.263], [2.08, 2.122, 23.696], [5.235, 0.256, 18.481], [6.171, 7.38, 23.268], [8.707, 7.662, 18.292], [7.95, 5.783, 16.512], [7.086, 7.295, 19.5], [9.481, 5.605, 18.025], [2.834, 2.016, 16.545], [3.51, 2.125, 22.164], [7.321, 2.132, 23.706], [7.643, 0.382, 21.889], [7.041, 3.892, 19.705], [7.318, 9.131, 23.702], [3.509, 5.627, 22.163], [6.835, 0.611, 19.677], [2.39, 7.375, 21.876], [8.761, 9.131, 22.182], [0.538, 8.977, 19.857], [0.027, 10.67, 17.976], [2.653, 10.66, 18.227], [4.918, 0.378, 21.682], [10.138, 2.122, 23.652], [10.169, 0.368, 21.697], [1.649, 7.396, 19.902], [9.602, 2.068, 18.281], [8.976, 1.963, 15.566], [2.035, 8.001, 15.68], [5.871, 6.382, 15.198], [7.06, 1.307, 15.349], [0.324, 0.845, 12.474], [6.301, 4.237, 15.733], [5.883, 9.122, 12.803], [1.751, 10.295, 16.197], [8.203, 3.77, 18.103], [10.217, 9.19, 15.572], [7.981, 0.594, 18.028], [0.417, 7.132, 14.564], [1.524, 3.734, 16.252], [5.144, 9.088, 14.112], [5.458, 1.838, 13.596], [8.413, 1.227, 12.208], [7.686, 2.717, 15.382], [9.89, 8.173, 12.857], [1.927, 4.459, 12.264], [2.659, 1.548, 11.854], [2.674, 7.407, 18.154], [2.029, 6.846, 16.764], [3.908, 7.433, 14.668], [9.19, 10.178, 13.543], [5.444, 7.603, 18.303], [5.087, 3.831, 17.43], [4.922, 10.142, 15.142]]}, "notes_on_the_results": {"known_limit": "Where our DFT code holds a lanthanide's 4f shell in the core, it uses pslibrary's PAW files with an added f projector. That projector was set by agreement with VASP, so a repeat in VASP isn't wholly independent. "}, "run_times": ["melt and quench of 2 cells with the learned potential PET-MAD, 64 runs (171 atoms): 2,297 to 5,352 s each on 4 vCPUs (AMD EPYC, Intel Xeon).", "r²SCAN relaxation in our DFT code, 128 runs (171 atoms): 134 to 730 s each on 16 vCPUs (AMD EPYC, Intel Xeon).", "HSE06 single point in our DFT code, 4 runs (171 atoms): 404 to 484 s each on 16 vCPUs (AMD EPYC)."]}